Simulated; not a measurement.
{"formula": "La2CoAuN", "space_group": "P4/mmm", "property": "orbital make-up of the electronic states", "method": {"name": "r²SCAN, with Löwdin's projections of the states", "program": "our DFT code", "known_error": "In our tests on 61 crystals, our DFT code and VASP agreed within 0.05 eV on a centre and 1 point on a share nine times in ten, but another choice of orbitals often changes a share by 10 to 60% of itself, and typically moves a centre by 0.1 eV, or by 0.3 for an early metal's d and 0.7 for a metal's p."}, "notes": ["Our DFT code projects the states on free atoms' orbitals, made orthogonal by Löwdin's method, and our own script averages over energy, so counts and shares are approximate.", "A shell's centre is the mean energy of the middle 80% of its filled states, over all its element's atoms, and its marks are the means around their 10% and 90% points. Its count includes its share of the bonds, so a formally empty shell has one too.", "What a shell has below the lowest energy that is counted, as in the 2s bands of N, O and F, is left out, so its count can be short.", "Energies are from the Fermi level, and states are counted down to −12 eV. A shell may have gaps between its marks, so its centre is a mean and needn't be a level. Weight in a distant band can pull a mark far out, and the centre too.", "Densities of states are of both spins, and are converged to about 5%, except beside narrow peaks and in dips. Those at the Fermi level are averaged over about 0.1 eV, so beside a steep edge they take in its tail.", "The rest of the states lies in shells that aren't named, such as most elements' outer s, or in no orbital, as between the atoms. Most metals' empty p shells aren't projected on, so their neighbours' counts and shares take in part of that weight.", "The d shell of La is wide enough to take in part of the neighbours' states, so its weight in the filled states and at the Fermi level can be too high.", "The f shell of La is empty in the free atom, so its count is mixed in from other states, and its weight in the filled states and at the Fermi level depends much on the projection.", "These states are calculated without spin–orbit coupling, which would split Au 5d.", "The remaining notes are on the crystal's structure and ground state.", "r²SCAN can give a metal moments that are too large, or that the real one lacks, and can choose the wrong order.", "r²SCAN puts the magnetic metals Cr, Fe and Co too low in energy beside many of their compounds, so this crystal's energy above the hull may be too high."], "values": {"filled_shells": {"La 5d": {"electrons_per_atom": 2.1, "centre_eV": -2.6, "lower_mark_eV": -5.3, "upper_mark_eV": -0.4}, "La 4f": {"electrons_per_atom": 0.2, "centre_eV": -2.25, "lower_mark_eV": -5.1, "upper_mark_eV": -0.3}, "Co 3d": {"electrons_per_atom": 7.6, "centre_eV": -2.3, "lower_mark_eV": -4.7, "upper_mark_eV": -0.8}, "Au 5d": {"electrons_per_atom": 9.5, "centre_eV": -5.08, "lower_mark_eV": -5.4, "upper_mark_eV": -4.6}, "N 2p": {"electrons_per_atom": 4.1, "centre_eV": -4.24, "lower_mark_eV": -6.1, "upper_mark_eV": -1.9}}, "states_at_the_fermi_level_per_eV_per_atom": 0.54, "mean_states_per_eV_per_atom_in_ranges_from_the_fermi_level": {"−1.5 to 0 eV": 0.7, "−0.3 to 0 eV": 0.47, "0 to 0.3 eV": 0.68, "0 to 1.5 eV": 0.87}, "shares_at_the_fermi_level_percent": {"La 5d": 43, "Co 3d": 25, "La 4f": 7, "Au 5d": 3, "N 2p": 3, "the rest": 19}, "states_at_the_fermi_level_per_eV_per_atom_of_its_element": {"La 5d": 0.59, "La 4f": 0.092, "Co 3d": 0.68, "Au 5d": 0.08, "N 2p": 0.072}}, "structure": {"cell": {"a": 5.272, "c": 3.682}, "sites": [["La", "2e", 0, 0.5, 0.5], ["Co", "1a", 0, 0, 0], ["Au", "1c", 0.5, 0.5, 0], ["N", "1b", 0, 0, 0.5]], "relaxed_in": "r²SCAN", "starting_structure": "a calculated one from the Alexandria database"}, "ground_state": {"method": "r²SCAN", "program": "our DFT code", "energy_above_hull_meV_per_atom": 109, "magnetic_order": "antiferromagnetic"}, "notes_on_the_results": {"notes": ["Within 1.5 eV of the Fermi level the density of states, per eV and atom and averaged over about 0.1 eV, is highest (1.32) at −0.95 eV. It stays above half of that from −1.13 to −0.63 eV. Within 1.5 eV of the Fermi level it is lowest (0.38) at −0.35 eV."]}, "run_times": {"this_property": ["Our DFT code, r²SCAN single point with density of states (10 atoms, 280 k-points, 1,638-point k-mesh for the density of states, spin-polarised): 49 s on 16 vCPUs (AMD EPYC)."]}}